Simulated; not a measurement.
{"formula": "RbNaTcBr6", "space_group": "P-31c", "property": "electric field gradients and quadrupole couplings", "method": {"name": "r²SCAN+rVV10", "program": "dft", "known_error": "In our tests on 74 crystals, none a known magnet or with a U, 83 quadrupole couplings lay typically 10% from the measured ones, but small ones can be far off, and in four salts with nearly degenerate d orbitals Fe's Mössbauer splittings were mostly 1.6 to 3 times too large."}, "notes": ["The gradients are for atoms at rest. Vzz is the tensor's principal value of largest size. A coupling is the size of eQVzz/h, for the isotope's tabulated quadrupole moment Q (Stone, IAEA, INDC(NDS)-0833, 2021).", "The gradients are those of the magnetic state, whose order, uneven filling of the orbitals or slight distortion can give a site a gradient or an asymmetry that the structure's symmetry forbids. Where it makes a site's atoms differ, the largest is given. An NQR line leaves out the hyperfine field of that order, which would split it.", "The remaining notes are on the crystal's structure and ground state.", "Without a U, the gap in r²SCAN+rVV10 of a compound with moments on an open d shell can be several times too narrow.", "r²SCAN+rVV10 can choose the wrong magnetic order, or give one to a crystal that really has none."], "values": {"sites": {"Rb": {"Vzz_1e21_V_per_m2": -1.26, "asymmetry": 0.0, "isotope": "87Rb", "quadrupole_coupling_size_MHz": 4.06, "highest_NQR_line_MHz": 2.03}, "Na": {"Vzz_1e21_V_per_m2": 0.32, "asymmetry": 0.01, "isotope": "23Na", "quadrupole_coupling_size_MHz": 0.793, "highest_NQR_line_MHz": 0.396}, "Tc": {"Vzz_1e21_V_per_m2": -0.29, "asymmetry": 0.02, "isotope": "99Tc", "quadrupole_coupling_size_MHz": 0.897, "highest_NQR_line_MHz": 0.15}, "Br": {"Vzz_1e21_V_per_m2": 33.9, "asymmetry": 0.08, "Vzz_axis": "towards a neighbouring Tc", "isotope": "79Br", "quadrupole_coupling_size_MHz": 253, "highest_NQR_line_MHz": 127}}}, "structure": {"cell": {"a": 7.196, "c": 13.913}, "sites": [["Rb", "2b", 0, 0, 0], ["Na", "2c", "1/3", "2/3", 0.25], ["Tc", "2d", "2/3", "1/3", 0.25], ["Br", "12i", 0.0409, 0.3913, 0.6439]], "relaxed_in": "r²SCAN+rVV10", "starting_structure": "a calculated one from the Alexandria database"}, "ground_state": {"method": "r²SCAN+rVV10", "program": "dft", "energy_above_hull_meV_per_atom": 64, "magnetic_order": "antiferromagnetic"}, "notes_on_the_results": {"notes": ["Among the atoms of Br, Vzz lies along 6 different directions.", "By Löwdin's projections, Br's p orbital along the axis of Vzz holds 1.62 electrons, and the two across it 1.92 each on average. These counts move charge from anions to cations, so they compare only between sites with like neighbours, and to about 0.03 electron. In our tests such counts followed large changes of a gradient, but not always those of about 10%."]}, "run_times": {"this_property": ["r²SCAN+rVV10 single point with electric field gradients (36 atoms, 54 k-points, spin-polarised): 99 s on 16 vCPUs (Intel Xeon).", "r²SCAN+rVV10 single point (36 atoms, 54 k-points, spin-polarised): 81 s on 16 vCPUs (Intel Xeon).", "Together these used 48 vCPU-minutes."]}}